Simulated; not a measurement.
{"material": "amorphous Ga₄₆Zn₃₂Mg₂₂ oxide", "family": "amorphous oxide semiconductors", "design": {"base": "Ga", "second": "Zn", "second_percent": 32, "third": "Mg", "third_percent": 22, "fourth": null, "fourth_percent": 0}, "nominal_atomic_percent": {"Ga": 20.63, "Mg": 9.87, "O": 55.16, "Zn": 14.35}, "method": "The learned potential PET-MAD-S 1.6 cooled 6 melts of about 97 atoms (starting temperature 2900 to 3200 K) at 64 to 210 K/ps, with its pressure corrected to DFT's, to 45% of their starting temperature, and then to 300 K in a few ps. r²SCAN+rVV10 then relaxed each glass's atoms and volume at 0 K. Springs kept the hot anions from pairing. So fast a quench leaves more disorder than a real glass has, and the composition may really crystallise or unmix. VASP then calculated the cells in r²SCAN+rVV10 at one k-point, without spin. A cell counts as relaxed if no force is over 0.15 eV/Å. A learned potential proposes how the ions follow a strain or a field, and directions in which it slides are pinned. That can leave one cell's modulus a fifth too high. The moduli are Voigt's averages, an upper bound. Neighbours are counted within 1.32 times the cation's usual distance to its three nearest anions, and their means are over the cations. The mean bond length averages each kind of bond's median. The formation energy is from the elements' crystals and molecules, whose runs had their own cutoff and k-meshes, with no correction. The electrons' responses are plain r²SCAN's. The spectrum is of independent electrons on a finer mesh, with the empty bands raised by HSE06's shift. Tauc's line is fitted where α is 30,000 to 200,000 per cm, and no gap is given where it ends well below the cells' lowest transitions. The index is at 633 nm, from ε∞ in a finite field, with that spectrum's dispersion.", "check_against_measurements": {"summary": "Against measurements on dense films and bulk glasses of oxides and oxynitrides, this method's mean error, and its root-mean-square error in a change, were: density 1% low and 5% (45 cases); Young's modulus 18% low and 21% (29 cases); index 1% high and 3% (34 cases); dielectric constant κ 3% low and 37% (76 cases); Tauc gap 13% low and 23% (31 cases, and 1 with no value). Over amorphous materials of all sorts, they were 1% high and 2% for 50 bond lengths, and 1% high and 13% for 53 coordination numbers. No formation energy or thermal conductivity was compared.", "properties": {"density": {"bar": "met", "least_change_taken_as_resolved": "12%"}, "Young's modulus": {"bar": "missed, with an error in a change of 21% (23% among films), against a bar of 11% and 64% for predicting no change", "least_change_taken_as_resolved": "26%"}, "refractive index": {"bar": "missed, with an error in a change of 4.1% among films, against a bar of 3.5% and 19% for predicting no change", "least_change_taken_as_resolved": "7%"}, "dielectric constant κ": {"bar": "missed, with an error in a change of 37% (45% among films), against a bar of 15% and 90% for predicting no change", "least_change_taken_as_resolved": "57%"}, "mean bond length": {"bar": "missed, with an error in a change of 2.7% among films, against a bar of 2% and 22% for predicting no change", "least_change_taken_as_resolved": "4%"}, "mean coordination number": {"bar": "missed, with an error in a change of 13% (15% among films), against a bar of 10% and 69% for predicting no change", "least_change_taken_as_resolved": "17%"}}}, "density_g_per_cm3": {"mean": 4.806, "standard_error": 0.051, "cells": 6}, "youngs_modulus_gpa": {"mean": 99.359, "standard_error": 2.832, "cells": 6}, "refractive_index": {"mean": 1.873, "standard_error": 0.013, "cells": 4}, "static_dielectric_constant": {"mean": 11.167, "standard_error": 0.238, "cells": 4}, "mean_coordination": {"mean": 4.351, "standard_error": 0.043, "cells": 6}, "mean_bond_length_angstrom": {"mean": 1.943, "standard_error": 0.005, "cells": 6}, "formation_energy_ev_per_atom": {"mean": -2.052, "standard_error": 0.008, "cells": 6}, "reuss_lower_bound_on_youngs_modulus_gpa": 90.14, "neighbours": {"Ga": {"O": {"number": 4.275, "median_distance_angstrom": 1.872}}, "Mg": {"O": {"number": 4.69, "median_distance_angstrom": 2.018}}, "O": {"Ga": {"number": 1.593, "median_distance_angstrom": 1.872}, "Mg": {"number": 0.845, "median_distance_angstrom": 2.018}, "Zn": {"number": 1.102, "median_distance_angstrom": 1.988}}, "Zn": {"O": {"number": 4.226, "median_distance_angstrom": 1.988}}}, "notes_on_the_results": {"remarks": ["1 of the 6 melts showed Bragg peaks at first, and ended amorphous only when cooled again, faster.", "HSE06's highest filled and lowest empty levels at Γ, which may be a defect's, lie 3.11, 3.38, 3.27, 3.57 eV apart in the cells. It puts the six levels on each side of the gap 1.27 eV further apart, on average, than r²SCAN does.", "No Tauc gap is given, since the fitted line ends below the cells' lowest transitions.", "The cells' own indices are 1.894, 1.895, 1.859, 1.842, and those cells' mean density is 4.826 g/cm³."]}, "run_times": ["melt and quench on the learned potential PET-MAD-S 1.6 (with VASP's single points, to correct its pressure), 6 runs (96 to 98 atoms): 2,760 to 5,244 s each on 16 vCPUs (AMD EPYC).", "r²SCAN+rVV10 relaxation in VASP, 6 runs (96 to 98 atoms): 674 to 1,409 s each on 16 vCPUs (AMD EPYC).", "r²SCAN response to a field in VASP, 4 runs (96 to 98 atoms): 1,048 to 2,875 s each on 16 vCPUs (AMD EPYC, Intel Xeon).", "r²SCAN+rVV10 force constants in VASP, 4 runs (96 to 98 atoms): 1,195 to 1,357 s each on 16 vCPUs (AMD EPYC, Intel Xeon).", "r²SCAN+rVV10 elastic constants in VASP, 6 runs (96 to 98 atoms): 1,544 to 2,490 s each on 16 vCPUs (AMD EPYC, Intel Xeon).", "HSE06 levels in VASP, 4 runs (96 to 98 atoms): 186 to 213 s each on 16 vCPUs (Intel Xeon).", "r²SCAN optical spectrum in VASP, 4 runs (96 to 98 atoms): 1,423 to 1,817 s each on 16 vCPUs (AMD EPYC, Intel Xeon)."]}